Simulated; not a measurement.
{"formula": "La8GeAs3Te4", "space_group": "R-3m", "property": "Bader charges", "method": {"name": "r²SCAN+rVV10, with Bader's analysis of the density", "program": "our DFT code", "known_error": "In our tests on over 100 crystals, our DFT code's and VASP's mean charges of an element differed by 0.01 e in the median, and by about 0.3 e at most, in perchlorates, where our DFT code's match a calculation with all the electrons."}, "notes": ["A Bader charge is not an oxidation state: in a salt it's usually smaller, and in an alloy it also counts how the atoms share the space.", "Our own script averages the atoms' charges, and gives any maximum of the density on a bond between two like atoms of a non-metal or metalloid to those atoms.", "Electrons between the atoms, as in an electride, count as an atom's unless the density has a maximum there.", "The values leave out spin–orbit coupling."], "values": {"mean_charges_e": {"La": 1.59, "Ge": -1.92, "As": -1.79, "Te": -1.35}, "mean_basin_volumes_Å3": {"La": 23.9, "Ge": 37.0, "As": 36.1, "Te": 42.6}}, "structure": {"cell": {"a": 8.89, "c": 22.24}, "sites": [["La", "6c", 0, 0, 0.2585], ["La", "18h", 0.1657, 0.8343, 0.075], ["Ge", "3a", 0, 0, 0], ["As", "9e", 0.5, 0, 0], ["Te", "3b", 0, 0, 0.5], ["Te", "9d", 0.5, 0, 0.5]], "relaxed_in": "r²SCAN+rVV10", "starting_structure": "a calculated one from the Alexandria database"}, "ground_state": {"method": "r²SCAN+rVV10", "program": "our DFT code", "energy_above_hull_meV_per_atom": 0, "magnetic_order": "none"}, "run_times": {"this_property": ["Our DFT code, r²SCAN+rVV10 single point with Bader charges (16 atoms, 432 k-points): 41 s on 16 vCPUs (AMD EPYC)."]}}